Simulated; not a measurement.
{"formula": "PuV4N4", "space_group": "I4/m", "property": "relaxed structure and formation energy", "method": {"name": "r²SCAN", "program": "dft", "known_error": "On compounds of Pa to Cm in our tests, with or without rVV10, it missed over 50 measured formation enthalpies by 0.07 to 0.08 eV per atom and 147 volumes by 2.2% on average."}, "notes": ["A learned potential took the relaxation's first steps, and DFT finished it. No distortion of lower symmetry was looked for, except any that an order of spins or orbitals brings, so the crystal may be unstable against one.", "The values with spin–orbit coupling rest on a further run, with no atom moved and the spins started along c. All the others leave it out. With Pa to Cm we haven't tested the coupling's effect on the formation energy against measurement, and it can differ much between functionals and between programs.", "The hull is built from a list of measured and predicted phases of these elements, in the same method. Most of those were relaxed by a learned potential and then loosely by DFT, which in a few left the potential's cell as it was.", "In our tests the cohesive energies of 22 transition metals missed by 0.4 eV per atom on average, and a compound carries its elements' errors in proportion.", "In our tests the cohesive energies of Th to Cm missed by up to 1 eV per atom.", "The density takes Pu's mass number as 244.", "The states at the Fermi level are averaged over about 0.1 eV.", "Our list of phases has no other structure of this formula, so none was compared.", "A partly filled 5f shell has several states in r²SCAN, and a calculation can end in one that is up to 0.1 eV per atom above the lowest, with another gap and another ranking of the magnetic orders. In our tests, r²SCAN's volumes for metals with moments on plutonium ran from 6% too small to 10% too large.", "The moments on plutonium are the spins alone, without the orbital moment, which opposes the spin and is usually as large or larger. The real moments on plutonium, and their order, may be quite different, and in many such metals they vanish. With five 5f electrons plutonium's real moment is about 1 μB at most, and with six it is zero, so a larger spin here doesn't mean a larger real moment.", "Plutonium has no stable isotope, so this crystal is radioactive.", "DFT can miss strong correlation in the 5f bands of plutonium, so the real states at the Fermi level may be quite different.", "r²SCAN can give a metal moments that are too large, or that the real one lacks, and can choose the wrong order."], "values": {"formation_energy_eV_per_atom": -1.302, "energy_above_hull_meV_per_atom": 10, "cohesive_energy_eV_per_atom": 5.87, "band_gap_eV": 0.0, "states_at_fermi_level_per_eV_per_atom": 0.55, "unenhanced_sommerfeld_coefficient_mJ_per_K2_per_mol_of_atoms": 1.29, "density_g_per_cm3": 8.67, "volume_Å3_per_atom": 10.72, "magnetic_order": "antiferromagnetic", "kind_of_order_is_decided_in_this_method": true, "net_moment_μB_per_formula_unit": 0.0, "formation_energy_with_spin_orbit_eV_per_atom": -1.303, "band_gap_with_spin_orbit_eV": 0.0, "states_at_fermi_level_with_spin_orbit_per_eV_per_atom": 0.56, "dimensions_of_bonding": 3, "is_polar": false, "nearest_neighbours_Å": {"V–N": 1.97, "Pu–N": 2.49}, "neighbours": {"Pu": "8 N at 2.49 Å, 2 Pu at 3.06 Å and 12 V (8 at 3.21 and 4 at 3.25 Å) [PuN₈ cube]", "V": "4 N (1 at 1.97, 2 at 2.00 and 1 at 2.01 Å), 9 V at 2.80 to 3.35 Å and 3 Pu (2 at 3.21 and 1 at 3.25 Å)", "N": "4 V (1 at 1.97, 2 at 2.00 and 1 at 2.01 Å) and 2 Pu at 2.49 Å"}, "lowest_mixture_of_other_formulas": [{"formula": "PuVN2", "space_group": "Pnma", "share_of_atoms": 0.444, "formation_energy_eV_per_atom": -1.455, "structure_is_by_analogy": true}, {"formula": "V2N", "space_group": "P-31m", "share_of_atoms": 0.333, "formation_energy_eV_per_atom": -1.094, "structure_is_from": "the Materials Project"}, {"formula": "VN", "space_group": "P-6m2", "share_of_atoms": 0.222, "formation_energy_eV_per_atom": -1.355, "structure_is_from": "the Materials Project"}], "energy_above_that_mixture_meV_per_atom": 10}, "structure": {"cell": {"a": 7.937, "c": 3.064}, "sites": [["Pu", "2a", 0, 0, 0], ["V", "8h", 0.1688, 0.3729, 0], ["N", "8h", 0.2722, 0.5982, 0]], "relaxed_in": "r²SCAN", "before_relaxation": {"source": "a calculated one, made by putting other elements into a structure from the Materials Project or the Crystallography Open Database and relaxing it with the learned potential PET-OMat", "space_group": "I4/m", "cell": {"a": 7.917, "c": 3.051}, "sites": [["Pu", "2a", 0, 0, 0], ["V", "8h", 0.1677, 0.3723, 0], ["N", "8h", 0.2769, 0.5968, 0]]}}, "notes_on_the_results": {"notes": ["Through its 8 N, Pu shares faces with 2 Pu, edges with 12 V, and corners with 8 V. Through its 4 N, V shares edges with 3 Pu and 2 V, and corners with 2 Pu and 8 V (V–N–V 91 to 179°).", "The formation energy is relative to distorted δ-Pu (not its usual form, antiferromagnetic in r²SCAN, unlike the real metal), bcc V and N₂ molecules.", "In its magnetic order, a distortion strains the crystal by up to 0.4% and shifts atoms by up to 0.02 Å, which is averaged out in the structure that is given. Before that averaging, half of V has 4 N (1 at 1.97, 2 at 1.99 and 1 at 2.00 Å) and half has 4 N (1 at 1.97, 2 at 2.01 and 1 at 2.03 Å)."]}, "run_times": {"relaxation_and_ground_state": ["r²SCAN single point, 10 runs (9 atoms, spin-polarised): from 42 s to 5.7 min (both of those: 160 k-points, light settings) on 4 vCPUs (Intel Xeon), summing to 19 min.", "r²SCAN single point, 14 runs (spin-polarised): from 10 s to 2.6 min (both of those: 18 atoms, 192 k-points, light settings) on 16 vCPUs (Intel Xeon), summing to 15 min.", "r²SCAN relaxation, 5 runs (spin-polarised): from 74 s (9 atoms, 384 k-points, 8 steps) to 2.8 min (18 atoms, 192 k-points, 6 steps) on 16 vCPUs, summing to 12 min.", "r²SCAN single point with band energies (18 atoms, 648 k-points, bands at 315 k-points, spin-polarised): 3.0 min on 16 vCPUs (Intel Xeon).", "r²SCAN single point with density of states (18 atoms, 96 k-points, 768-point k-mesh for the density of states, spin-polarised): 78 s on 16 vCPUs (Intel Xeon).", "r²SCAN+SOC single point with density of states (18 atoms, 96 k-points, 768-point k-mesh for the density of states): 8.6 min on 16 vCPUs (Intel Xeon).", "Together these used 12 vCPU-hours."]}}